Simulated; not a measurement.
{"formula": "Ca3Mg7Cu2", "space_group": "R-3m", "property": "electric field gradients and quadrupole couplings", "method": {"name": "r²SCAN", "program": "dft", "known_error": "In our tests on 74 crystals, 83 quadrupole couplings of various elements lay typically 10% from the measured ones, and within 25% four times in five, though small ones can be far off."}, "notes": ["The gradients are for atoms at rest. Vzz is the tensor's principal value of largest size. A coupling is the size of eQVzz/h, for the isotope's tabulated quadrupole moment Q (Stone, IAEA, INDC(NDS)-0833, 2021). A site's number counts its element's sites in the structure's order."], "caution": "Some of these results are doubtful; see the notes after them.", "structure": {"cell": {"a": 6.12, "c": 27.436}, "sites": [["Ca", "3a", 0, 0, 0], ["Ca", "6c", 0, 0, 0.1444], ["Mg", "3b", 0, 0, 0.5], ["Mg", "18h", 0.1662, 0.8338, 0.2607], ["Cu", "6c", 0, 0, 0.3333]], "relaxed_in": "r²SCAN", "starting_structure": "a calculated one from the Alexandria database"}, "values": {"sites": {"Ca1": {"Vzz_1e21_V_per_m2": 0.71, "asymmetry": 0.0, "isotope": "43Ca", "quadrupole_coupling_size_MHz": 0.698, "highest_NQR_line_MHz": 0.15}, "Ca2": {"Vzz_1e21_V_per_m2": null}, "Mg1": {"Vzz_1e21_V_per_m2": 0.27, "asymmetry": 0.0, "isotope": "25Mg", "quadrupole_coupling_size_MHz": 1.29, "highest_NQR_line_MHz": 0.387}, "Mg2": {"Vzz_1e21_V_per_m2": 0.76, "asymmetry": 0.85, "isotope": "25Mg", "quadrupole_coupling_size_MHz": 3.67, "highest_NQR_line_MHz": 0.994}, "Cu": {"Vzz_1e21_V_per_m2": -0.69, "asymmetry": 0.0, "Vzz_axis": "along c", "isotope": "63Cu", "quadrupole_coupling_size_MHz": 3.65, "highest_NQR_line_MHz": 1.83}}}, "ground_state": {"method": "r²SCAN", "program": "dft", "energy_above_hull_meV_per_atom": 58, "magnetic_order": "none"}, "notes_on_the_results": {"notes": ["In 10²¹ V/m², Vzz comes out as +0.15 (asymmetry 0.00) at Ca2. That isn't given as a value, since it changes much with the k-points.", "At Cu, a coarser mesh of k-points changes the gradient by 8%.", "By Löwdin's projections, Cu's d orbitals hold 9.87 electrons, and dxy + dx²−y² − (dxz + dyz)/2 − dz² is +0.01, with z along the axis of Vzz. These counts move charge from anions to cations, so they compare only between sites with like neighbours, and to about 0.03 electron. A positive imbalance makes Vzz more positive, but uneven p orbitals, which aren't counted, often outweigh it.", "At Ca1, Mg1 and Mg2, a coarser mesh of k-points may change the gradient by up to a quarter, or by 0.04 × 10²¹ V/m² where it is small.", "Where the asymmetry is near 1, Vzz's sign and axis say little."]}, "run_times": {"this_property": ["r²SCAN single point with electric field gradients (12 atoms, 864 k-points): 13 s on 16 vCPUs (AMD EPYC).", "r²SCAN single point with electric field gradients (12 atoms, 320 k-points): 16 s on 4 vCPUs (AMD EPYC).", "r²SCAN single point (12 atoms, 320 k-points): 23 s on 4 vCPUs (AMD EPYC).", "Together these used 6.1 vCPU-minutes."]}}